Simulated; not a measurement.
{"formula": "ScTaCo2Sb2", "space_group": "Pmn2_1", "property": "Seebeck coefficient against doping and temperature", "of": {"carriers": "electrons"}, "method": {"name": "Boltzmann equation at a constant relaxation time, on r²SCAN's bands with spin–orbit coupling", "program": "The DFT code and BoltzTraP2 26.3.1", "known_error": "In our tests on 18 doped crystals with gaps under 1 eV in r²SCAN, it missed 76 measured coefficients by 24 μV/K in the median, and nine in ten by under 100. Our checks add no k-points between the lines that a note describes, so a value can occasionally be off by several times what they show, above all where many bands cross near an edge, as in a supercell."}, "notes": ["In an intermetallic compound of a transition metal, HSE06 can make the gap far too wide.", "Each mass is that of one parabolic band with as many electrons and the same conductivity or Seebeck coefficient. Those are of the electrons alone, and count the undoped crystal's own among them.", "The values without an axis are for grains of all orientations side by side.", "While one sign of carrier conducts, the coefficient depends on how the relaxation time changes with energy, and not on its length. The second set of values has scattering in proportion to the density of states, which in doped crystals missed measurements by more, nearly always falling short, and sometimes had the wrong sign.", "Doping only moves the Fermi level in the static crystal's bands, which is crude at 10²¹ per cm³. Phonon drag and polarons are left out, and whether the crystal can be so doped or so heated isn't calculated.", "The remaining notes are on the crystal's structure and ground state.", "r²SCAN puts the magnetic metals Cr, Fe and Co too low in energy beside many of their compounds, so one that has been made can seem unstable, most of all where that element is among its competing phases."], "caution": "Some of these results are doubtful; see the notes after them.", "structure": {"cell": {"a": 4.22, "b": 8.455, "c": 5.975}, "sites": [["Sc", "2a", 0, 0.1231, 0], ["Ta", "2a", 0, 0.6246, 0.0157], ["Co", "2a", 0, 0.3862, 0.2725], ["Co", "2a", 0, 0.8601, 0.2434], ["Sb", "2a", 0, 0.1241, 0.4999], ["Sb", "2a", 0, 0.6277, 0.5176]], "relaxed_in": "r²SCAN", "starting_structure": "a calculated one from the Open Quantum Materials Database"}, "values": {"net_doping_per_cm3": [1e+18, 1e+19, 1e+20, 1e+21], "seebeck_coefficient_microvolt_per_K": {"300 K": [-628, -431, -247, -98], "600 K": [-734, -538, -342, -159], "900 K": [-349, -566, -387, -195]}, "seebeck_coefficient_with_scattering_by_density_of_states_microvolt_per_K": {"300 K": [-530, -334, -159, -64], "600 K": [-656, -461, -270, -117], "900 K": [-150, -497, -332, -155]}, "seebeck_coefficient_by_axis_microvolt_per_K": {"a": {"300 K": [-638, -442, -258, -108], "600 K": [-745, -550, -354, -167], "900 K": [-115, -554, -393, -198]}, "b": {"300 K": [-632, -436, -252, -92], "600 K": [-731, -533, -337, -150], "900 K": [-616, -570, -378, -184]}, "c": {"300 K": [-620, -423, -237, -94], "600 K": [-728, -531, -336, -157], "900 K": [-478, -573, -388, -199]}}, "conductivity_over_relaxation_time_1e18_per_ohm_m_s": {"300 K": [0.018, 0.18, 1.8, 18], "600 K": [0.017, 0.17, 1.7, 17], "900 K": [0.042, 0.17, 1.6, 16]}, "conductivity_over_relaxation_time_by_axis_1e18_per_ohm_m_s": {"a": {"300 K": [0.015, 0.15, 1.5, 17], "600 K": [0.017, 0.16, 1.7, 17], "900 K": [0.054, 0.17, 1.6, 16]}, "b": {"300 K": [0.012, 0.12, 1.2, 13], "600 K": [0.012, 0.12, 1.2, 12], "900 K": [0.022, 0.11, 1.1, 10]}, "c": {"300 K": [0.026, 0.26, 2.5, 23], "600 K": [0.024, 0.23, 2.3, 22], "900 K": [0.051, 0.23, 2.2, 21]}}, "undoped_seebeck_coefficient_microvolt_per_K": {"600 K": -40, "900 K": -138}, "undoped_seebeck_coefficient_with_scattering_by_density_of_states_microvolt_per_K": {"600 K": 275, "900 K": 62}, "undoped_seebeck_coefficient_by_axis_microvolt_per_K": {"a": {"600 K": 330, "900 K": 126}, "b": {"600 K": -896, "900 K": -548}, "c": {"600 K": -255, "900 K": -317}}, "undoped_conductivity_over_relaxation_time_1e18_per_ohm_m_s": {"600 K": 0.00094, "900 K": 0.037}, "undoped_conductivity_over_relaxation_time_by_axis_1e18_per_ohm_m_s": {"a": {"600 K": 0.0014, "900 K": 0.054}, "b": {"600 K": 0.00035, "900 K": 0.017}, "c": {"600 K": 0.0011, "900 K": 0.042}}, "undoped_carriers_of_each_sign_per_cm3": {"600 K": 2.7e+16, "900 K": 1.3e+18}, "fermi_level_above_the_conduction_band_bottom_eV": {"300 K": [-0.11, -0.05, 0.02, 0.13], "600 K": [-0.29, -0.17, -0.05, 0.1], "900 K": [-0.45, -0.32, -0.14, 0.07]}, "conductivity_mass_in_electron_masses": {"300 K": [1.6, 1.6, 1.6, 1.6], "600 K": [1.6, 1.6, 1.6, 1.7], "900 K": [1.7, 1.7, 1.7, 1.8]}, "seebeck_mass_in_electron_masses": {"300 K": [2.8, 2.9, 3.1, 3.5], "600 K": [3.3, 3.3, 3.3, 3.3], "900 K": [3.2, 3.2, 3.1, 3.1]}, "highest_power_factor_over_relaxation_time_1e10_W_per_m_K2_s": {"300 K": 17, "600 K": 43, "900 K": 61}, "doping_at_that_power_factor_per_cm3": {"300 K": 7e+20, "600 K": 1e+21, "900 K": 1e+21}, "seebeck_coefficient_at_that_power_factor_microvolt_per_K": {"300 K": -120, "600 K": -159, "900 K": -195}, "gap_of_these_bands_eV": 0.95}, "ground_state": {"method": "r²SCAN", "program": "dft", "energy_above_hull_meV_per_atom": 10, "magnetic_order": "none"}, "notes_on_the_results": {"notes": ["The undoped crystal's own electrons and holes change the coefficient by 10 μV/K or more up to 10¹⁹ per cm³ at 900 K, and the second set's often at heavier doping and lower temperature too. Those values hang on the gap, and on giving electrons and holes the same relaxation time. HSE06 gives these bands a gap of 1.21 eV.", "The bands have a gap of 0.95 eV, against a gap of 0.98 eV without spin–orbit coupling.", "Within 0.3 eV of their bottom, the conduction bands have minima at the zone-boundary point k = (0.5, 0, 0) (one valley), at the zone-boundary point k = (0.5, 0, 0) (one valley, 0.04 eV higher), at Γ (one valley, 0.06 eV higher), at a point near k = (0.3, 0.5, 0) (2 valleys, in one spin–orbit branch, 0.21 eV higher) and further off at other points. Here k is in the reciprocal axes of the conventional cell. Valleys with a barrier of under 15 meV between them count as one. Where the coupling parts the spins, a valley that is named for a point may lie beside it. Where two bands cross, the interpolation can make the crossing look like a valley.", "The sums count the calculated bands' states within 1.2 eV of the band edges, with BoltzTraP2's limit on the Fermi function's argument (fd._FD_XMAX) set to 60. For the second set, our script finds the mean squared velocity at each energy in bins of 0.005 meV, on up to eight randomly shifted k-meshes.", "BoltzTraP2 interpolated the bands from 432 k-points that symmetry leaves distinct, and misses further points near the edges by about 1 meV. The crystal's lattice planes lie up to 8.5 Å apart, so each k-point near a band edge was put on a line of 16 across the zone, at right angles to those planes. As a check, the sums were repeated with lines of half as many, and with a Fourier series that is smoother from one line to the next, each time with other random shifts. That changes the given tables of Seebeck coefficients and conductivities by 1% or less, with a coefficient's size taken as at least 86 μV/K and at most 500.", "The undoped values hang on the gap, and the coefficient above all on the assumption that electrons and holes have the same relaxation time. At 600 and 900 K the two sets disagree even in its sign, so the bands alone don't settle it. At 600 K they hold only for a perfect crystal, since a real one's defects can outnumber so few carriers. At 300 K so few carriers cross the gap that they aren't given.", "The highest power factor is sought among the dopings of 10¹⁷ to 10²¹ per cm³ that give the coefficient the carriers' own sign, and leave the Fermi level within 0.5 eV of the gap. At 600 and 900 K it is still rising at one of those limits.", "The remaining notes are on the crystal's structure and ground state.", "The crystal lies 10 meV per atom above another structure of this formula, one from our own calculations in space group I-42d.", "Without spin–orbit coupling, a narrow gap in r²SCAN of a compound of Sb, Te, Hg or Tl can be too wide as well as too narrow."]}, "run_times": {"this_property": ["r²SCAN+SOC single point with band energies, 2 runs (12 atoms, 48 k-points): 53 s (bands at 45 k-points) and 1.7 min (bands at 173 k-points) on 16 vCPUs (Intel Xeon).", "r²SCAN+SOC single point with band energies, 2 runs (12 atoms, 48 k-points, bands at 128 k-points): 3.8 to 9.6 min each on 4 vCPUs (Intel Xeon).", "BoltzTraP2, band interpolation and Boltzmann transport, 3 runs (12 atoms, 34 bands): from 41 s (223 irreducible k-points) to 51 s (432 irreducible k-points) on 4 vCPUs (AMD EPYC), summing to 2.4 min.", "BoltzTraP2, band interpolation and search for valleys (12 atoms, 34 bands, 182 irreducible k-points): 3 s on 4 vCPUs (AMD EPYC).", "Together these used 1.7 vCPU-hours."]}}